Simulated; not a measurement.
{"material": "amorphous Sn₀.₈Al₀.₂O₁.₉ on Si₃Ge", "family": "amorphous insulators on silicon, germanium and other cubic channels", "design": {"channel": "Si3Ge", "host": "Sn", "guest": "Al", "share": 0.2, "nitrogen": 0}, "what": "one periodic stack of amorphous Sn₀.₈Al₀.₂O₁.₉ and Si₃Ge(001), with two interfaces", "formula": "Al8Sn32Ge24O92Si64", "method": "A stack is periodic, with two abrupt interfaces on Si₃Ge(001), and has no native oxide, interlayer, hydrogen or fixed charge. The insulator has just enough extra anions to take the electrons of the faces' cut bonds. The channel is an unstrained, ordered cell of eight atoms, and not a random alloy. The insulator was melted and quenched between the faces by the learned potential PET-MAD, with every mass set to 25 u, under restraints that keep the channel whole, its back bonds free of anions, the anions apart and the film unpolarised. Then r²SCAN relaxed it for up to about eight steps at one k-point, with the channel's inner planes held, and lined up the two sides by the potentials at their atoms. The insulator's edges are medians over 6 cells of the glass alone, which PET-MAD quenched and r²SCAN relaxed. They are from PBE0 with 1/ε∞ of exact exchange, in one snapshot of PET-MAD's zero-point and 300 K vibrations. The channel's edges are HSE06's at r²SCAN's lattice, with the valence edge raised as spin–orbit coupling raises r²SCAN's. The code is our DFT code, but for the channel's lattice and spin–orbit shift and the glass's ε∞, which are VASP's.", "check_against_measurements": {"summary": "This method failed its check, against internal photoemission from one group on 12 channels and photoemission from seven groups on silicon. Between channels, a change in the insulator's conduction edge over the channel's valence edge was 0.68 eV off (root mean square), where 0.5 was allowed and predicting no change gives 0.70. A change of insulator was 0.69 eV off for electrons, against 0.64, and 0.87 for holes, against 0.92. Without silica, both were about twice as far off as predicting no change. Against internal photoemission, the conduction edges of insulators other than silica lay 0.5 eV too low on silicon, on average, and 0.5 eV too high on germanium. Barriers for holes were 0.7 eV too high on average, and Al₂O₃'s and HfO₂'s on silicon 0.9 to 2.3 eV too high. Nine of the alloy channels weren't compared, SiGe among them. The channel's gap, which the barrier for electrons subtracts, is unchecked, as are the density, the permittivity and the bonds.", "properties": {}}, "caveats": ["The potential feels no long-range field, and it sets where the ions near the interface end up, and so the interface's dipole. Melting eight pairs again in r²SCAN moved their mean barriers by up to 0.7 eV, and the standard errors leave that out.", "A stack has a gap if r²SCAN gives it over 0.3 eV at its one k-point. The others are averaged in, and the mean is unsound if they are the majority.", "By our own rule, a cell is partly crystallised if its cations' strongest Bragg peak is over half a perfect crystal's. Glassy ones have 0.15 to 0.4 of it, and some lie between.", "The hybrid's gaps of these glasses can miss those of real films by about 2 eV either way. Silica's is 9.9 eV against a measured 8.9 (Afanas'ev and Stesmans, 2000)."], "this_stack": {"electron_barrier_ev": -0.944, "hole_barrier_ev": 3.482, "r2scan_gap_at_one_k_point_ev": 0.412}, "mean_of_all_stacks": {"electron_barrier_ev": null, "hole_barrier_ev": null, "percent_with_a_gap": 30.0}, "partly_crystallised": false, "strongest_bragg_peak_of_the_cations": 0.192, "mean_atom_of_the_channel_faces": {"bonds_to_insulator_anions": 2.25, "bonds_to_insulator_cations": 0.0, "bonds_along_the_face": 0.0, "share_with_under_four_bonds": 0.0}, "largest_force_left_ev_angstrom": 0.875, "quench_ps": 14.7, "structure_from_learned_potential": {"lattice_angstrom": [[10.99, 0.0, 0.0], [0.0, 10.99, 0.0], [0.0, 0.0, 30.898]], "sites_fractional": [["Si", 0.0076, 0.0262, 0.4608], ["Si", 0.2029, 0.2347, 0.4609], ["Si", 0.0129, 0.5161, 0.4469], ["Si", 0.2223, 0.7219, 0.4476], ["Si", 0.5366, 0.0108, 0.4416], ["Si", 0.7371, 0.2203, 0.4463], ["Si", 0.5218, 0.5105, 0.4492], ["Si", 0.7339, 0.7102, 0.4493], ["Ge", 0.1247, 0.3719, 0.4055], ["Si", 0.3902, 0.1041, 0.3963], ["Ge", 0.1175, 0.8782, 0.4043], ["Si", 0.3791, 0.6243, 0.4049], ["Ge", 0.6259, 0.3674, 0.4031], ["Si", 0.8837, 0.1224, 0.4008], ["Ge", 0.6362, 0.8577, 0.4027], ["Si", 0.8757, 0.6203, 0.4011], ["Si", 0.0017, 0.2501, 0.3571], ["Ge", 0.2471, 0.9926, 0.3547], ["Si", 0.997, 0.7507, 0.3571], ["Ge", 0.2539, 0.4989, 0.3585], ["Si", 0.4994, 0.2515, 0.3556], ["Ge", 0.7543, 0.9973, 0.3569], ["Si", 0.4973, 0.7483, 0.3573], ["Ge", 0.7494, 0.4962, 0.3564], ["Si", 0.1236, 0.1264, 0.3112], ["Si", 0.3764, 0.3736, 0.3112], ["Si", 0.1236, 0.6264, 0.3112], ["Si", 0.3764, 0.8736, 0.3112], ["Si", 0.6236, 0.1264, 0.3112], ["Si", 0.8764, 0.3736, 0.3112], ["Si", 0.6236, 0.6264, 0.3112], ["Si", 0.8764, 0.8736, 0.3112], ["Si", 0.9986, 0.0014, 0.2677], ["Si", 0.2514, 0.2486, 0.2677], ["Si", 0.9986, 0.5014, 0.2677], ["Si", 0.2514, 0.7486, 0.2677], ["Si", 0.4986, 0.0014, 0.2677], ["Si", 0.7514, 0.2486, 0.2677], ["Si", 0.4986, 0.5014, 0.2677], ["Si", 0.7514, 0.7486, 0.2677], ["Ge", 0.1236, 0.3736, 0.2233], ["Si", 0.3764, 0.1264, 0.2233], ["Ge", 0.1236, 0.8736, 0.2233], ["Si", 0.3764, 0.6264, 0.2233], ["Ge", 0.6236, 0.3736, 0.2233], ["Si", 0.8764, 0.1264, 0.2233], ["Ge", 0.6236, 0.8736, 0.2233], ["Si", 0.8764, 0.6264, 0.2233], ["Si", 0.9986, 0.2486, 0.1778], ["Ge", 0.2514, 0.0014, 0.1778], ["Si", 0.9986, 0.7486, 0.1778], ["Ge", 0.2514, 0.5014, 0.1778], ["Si", 0.4986, 0.2486, 0.1778], ["Ge", 0.7514, 0.0014, 0.1778], ["Si", 0.4986, 0.7486, 0.1778], ["Ge", 0.7514, 0.5014, 0.1778], ["Si", 0.1236, 0.1264, 0.1334], ["Si", 0.3764, 0.3736, 0.1334], ["Si", 0.1236, 0.6264, 0.1334], ["Si", 0.3764, 0.8736, 0.1334], ["Si", 0.6236, 0.1264, 0.1334], ["Si", 0.8764, 0.3736, 0.1334], ["Si", 0.6236, 0.6264, 0.1334], ["Si", 0.8764, 0.8736, 0.1334], ["Si", 0.0002, 0.0022, 0.0885], ["Si", 0.2451, 0.2523, 0.0925], ["Si", 0.9902, 0.5077, 0.0893], ["Si", 0.2494, 0.7519, 0.0874], ["Si", 0.5002, 0.9988, 0.0903], ["Si", 0.7549, 0.2493, 0.0875], ["Si", 0.4952, 0.5066, 0.0861], ["Si", 0.7487, 0.7522, 0.0917], ["Ge", 0.1177, 0.377, 0.0487], ["Si", 0.3607, 0.1168, 0.0518], ["Ge", 0.1097, 0.8625, 0.0418], ["Si", 0.3804, 0.6479, 0.0387], ["Ge", 0.6413, 0.3892, 0.0418], ["Si", 0.8897, 0.1348, 0.042], ["Ge", 0.6281, 0.8762, 0.0456], ["Si", 0.8831, 0.6519, 0.0461], ["Si", 0.0269, 0.2521, 0.9956], ["Ge", 0.2212, 0.0199, 0.9993], ["Si", 0.9954, 0.7657, 0.982], ["Ge", 0.2649, 0.4832, 0.0046], ["Si", 0.4448, 0.2401, 0.0021], ["Ge", 0.786, 0.9752, 0.0024], ["Si", 0.5147, 0.7759, 0.9911], ["Ge", 0.7297, 0.5598, 0.0001], ["O", 0.4967, 0.3843, 0.9124], ["Sn", 0.6792, 0.3054, 0.5923], ["Sn", 0.9073, 0.3305, 0.5321], ["O", 0.2617, 0.7624, 0.4968], ["Sn", 0.885, 0.8839, 0.5261], ["Sn", 0.5972, 0.5391, 0.9118], ["O", 0.2249, 0.7489, 0.5808], ["O", 0.2258, 0.2246, 0.6908], ["O", 0.7302, 0.1292, 0.7351], ["Al", 0.5654, 0.2438, 0.9278], ["Sn", 0.3259, 0.9055, 0.8112], ["O", 0.7769, 0.9183, 0.674], ["O", 0.5399, 0.1134, 0.8955], ["O", 0.632, 0.118, 0.4559], ["O", 0.0886, 0.8123, 0.945], ["O", 0.2702, 0.9869, 0.9432], ["O", 0.4692, 0.7894, 0.7844], ["O", 0.1194, 0.6166, 0.4567], ["O", 0.6009, 0.6589, 0.9737], ["Sn", 0.7999, 0.347, 0.8622], ["Sn", 0.1276, 0.8832, 0.6985], ["O", 0.4221, 0.9559, 0.8636], ["Sn", 0.0319, 0.224, 0.6914], ["Sn", 0.8876, 0.4802, 0.6366], ["O", 0.7144, 0.9869, 0.8555], ["O", 0.0436, 0.5471, 0.6027], ["O", 0.4929, 0.1933, 0.5438], ["O", 0.9158, 0.1998, 0.8648], ["O", 0.0643, 0.9201, 0.4934], ["O", 0.0535, 0.5216, 0.8057], ["Sn", 0.8094, 0.0845, 0.8999], ["O", 0.9602, 0.8276, 0.7242], ["O", 0.441, 0.6183, 0.8976], ["O", 0.2512, 0.9816, 0.5493], ["Sn", 0.1204, 0.9402, 0.9033], ["O", 0.9546, 0.7282, 0.8402], ["Sn", 0.0591, 0.1279, 0.8222], ["O", 0.2787, 0.249, 0.5071], ["O", 0.9306, 0.018, 0.7952], ["O", 0.7247, 0.2551, 0.9119], ["Sn", 0.6253, 0.2325, 0.6881], ["O", 0.3796, 0.3701, 0.0029], ["O", 0.6672, 0.6922, 0.7126], ["O", 0.3539, 0.3183, 0.7655], ["Al", 0.3773, 0.6549, 0.7771], ["O", 0.4718, 0.1266, 0.7047], ["O", 0.7293, 0.0406, 0.9543], ["Sn", 0.0655, 0.7273, 0.6145], ["O", 0.4703, 0.3537, 0.6792], ["O", 0.0231, 0.3464, 0.6433], ["O", 0.1167, 0.1402, 0.9815], ["O", 0.9574, 0.4625, 0.4905], ["O", 0.1536, 0.6991, 0.6788], ["O", 0.2822, 0.4905, 0.555], ["O", 0.0991, 0.259, 0.7818], ["Sn", 0.0407, 0.4986, 0.9261], ["Sn", 0.8444, 0.8772, 0.8285], ["O", 0.817, 0.5916, 0.7836], ["O", 0.0514, 0.054, 0.7205], ["Sn", 0.3194, 0.4871, 0.888], ["O", 0.1572, 0.5927, 0.8863], ["O", 0.7451, 0.4999, 0.9473], ["O", 0.8452, 0.3566, 0.8001], ["Al", 0.8327, 0.6063, 0.8417], ["O", 0.7939, 0.7622, 0.4927], ["Sn", 0.6584, 0.7034, 0.7768], ["O", 0.5266, 0.5663, 0.7799], ["O", 0.2947, 0.9546, 0.7147], ["O", 0.0187, 0.7949, 0.5554], ["Al", 0.168, 0.8512, 0.5348], ["O", 0.4591, 0.97, 0.4839], ["O", 0.4387, 0.1624, 0.9574], ["O", 0.0833, 0.1522, 0.472], ["O", 0.7783, 0.2852, 0.4907], ["Sn", 0.1561, 0.4052, 0.5948], ["O", 0.8166, 0.4341, 0.5764], ["Sn", 0.407, 0.356, 0.5447], ["O", 0.9335, 0.9498, 0.8856], ["Sn", 0.9393, 0.4715, 0.7548], ["Al", 0.4294, 0.0057, 0.923], ["O", 0.2501, 0.4625, 0.6529], ["Sn", 0.4778, 0.4364, 0.738], ["Sn", 0.1311, 0.6782, 0.8288], ["O", 0.4566, 0.0325, 0.7814], ["O", 0.8722, 0.0243, 0.4847], ["Sn", 0.8646, 0.9976, 0.7273], ["O", 0.236, 0.759, 0.7792], ["O", 0.7843, 0.9207, 0.577], ["O", 0.1461, 0.0973, 0.8762], ["O", 0.3037, 0.1481, 0.4374], ["O", 0.64, 0.1429, 0.6317], ["O", 0.0688, 0.2987, 0.5534], ["O", 0.8764, 0.6798, 0.6297], ["Sn", 0.5619, 0.0694, 0.834], ["O", 0.1925, 0.8409, 0.8549], ["O", 0.9896, 0.6186, 0.9709], ["Sn", 0.4979, 0.9339, 0.7133], ["O", 0.8925, 0.1226, 0.6671], ["O", 0.5901, 0.28, 0.9978], ["O", 0.3503, 0.5734, 0.7268], ["O", 0.7217, 0.733, 0.8403], ["O", 0.9149, 0.4922, 0.8784], ["O", 0.221, 0.466, 0.9479], ["Sn", 0.3699, 0.6646, 0.5513], ["Sn", 0.8008, 0.0467, 0.62], ["O", 0.8967, 0.5562, 0.6981], ["O", 0.3025, 0.2845, 0.6015], ["O", 0.9869, 0.3409, 0.9559], ["O", 0.8131, 0.1915, 0.5732], ["O", 0.9037, 0.3081, 0.7265], ["O", 0.8724, 0.8493, 0.9797], ["O", 0.6657, 0.2164, 0.8196], ["O", 0.4827, 0.8786, 0.956], ["O", 0.243, 0.3526, 0.8563], ["O", 0.5438, 0.4135, 0.5815], ["O", 0.7532, 0.874, 0.77], ["O", 0.2979, 0.5622, 0.8169], ["Al", 0.2109, 0.5565, 0.6965], ["O", 0.4575, 0.4485, 0.4899], ["Sn", 0.3685, 0.082, 0.5223], ["Sn", 0.2022, 0.4048, 0.7947], ["Sn", 0.3122, 0.137, 0.7417], ["O", 0.6276, 0.6113, 0.4623], ["O", 0.6966, 0.5027, 0.8583], ["O", 0.0588, 0.8955, 0.6398], ["Sn", 0.8266, 0.7373, 0.6879], ["Al", 0.7468, 0.2589, 0.7709], ["O", 0.1269, 0.4619, 0.7327], ["Al", 0.3254, 0.3201, 0.6565], ["O", 0.2217, 0.0516, 0.7919], ["O", 0.7331, 0.3621, 0.6526], ["O", 0.6368, 0.3454, 0.7405]]}, "structure_after_r2scan": {"lattice_angstrom": [[10.99, 0.0, 0.0], [0.0, 10.99, 0.0], [0.0, 0.0, 30.898]], "sites_fractional": [["Si", 0.9947, 0.0484, 0.4603], ["Si", 0.1991, 0.2472, 0.459], ["Si", 0.0153, 0.513, 0.4464], ["Si", 0.2355, 0.7046, 0.4472], ["Si", 0.5376, 0.0108, 0.4414], ["Si", 0.7379, 0.2192, 0.444], ["Si", 0.5234, 0.5085, 0.4485], ["Si", 0.7304, 0.7116, 0.4474], ["Ge", 0.1233, 0.3729, 0.4026], ["Si", 0.3909, 0.1078, 0.3983], ["Ge", 0.1357, 0.8574, 0.4066], ["Si", 0.3853, 0.6168, 0.4031], ["Ge", 0.6257, 0.3652, 0.403], ["Si", 0.8831, 0.1184, 0.4001], ["Ge", 0.6319, 0.8575, 0.4021], ["Si", 0.8762, 0.6195, 0.4028], ["Si", 0.0006, 0.2478, 0.3561], ["Ge", 0.2485, 0.9963, 0.3569], ["Si", 0.995, 0.7503, 0.3584], ["Ge", 0.2537, 0.4987, 0.3567], ["Si", 0.497, 0.251, 0.3558], ["Ge", 0.7518, 0.9952, 0.3561], ["Si", 0.4968, 0.7473, 0.3562], ["Ge", 0.7499, 0.497, 0.3565], ["Si", 0.1236, 0.1264, 0.3112], ["Si", 0.3764, 0.3736, 0.3112], ["Si", 0.1236, 0.6264, 0.3112], ["Si", 0.3764, 0.8736, 0.3112], ["Si", 0.6236, 0.1264, 0.3112], ["Si", 0.8764, 0.3736, 0.3112], ["Si", 0.6236, 0.6264, 0.3112], ["Si", 0.8764, 0.8736, 0.3112], ["Si", 0.9986, 0.0014, 0.2677], ["Si", 0.2514, 0.2486, 0.2677], ["Si", 0.9986, 0.5014, 0.2677], ["Si", 0.2514, 0.7486, 0.2677], ["Si", 0.4986, 0.0014, 0.2677], ["Si", 0.7514, 0.2486, 0.2677], ["Si", 0.4986, 0.5014, 0.2677], ["Si", 0.7514, 0.7486, 0.2677], ["Ge", 0.1236, 0.3736, 0.2233], ["Si", 0.3764, 0.1264, 0.2233], ["Ge", 0.1236, 0.8736, 0.2233], ["Si", 0.3764, 0.6264, 0.2233], ["Ge", 0.6236, 0.3736, 0.2233], ["Si", 0.8764, 0.1264, 0.2233], ["Ge", 0.6236, 0.8736, 0.2233], ["Si", 0.8764, 0.6264, 0.2233], ["Si", 0.9986, 0.2486, 0.1778], ["Ge", 0.2514, 0.0014, 0.1778], ["Si", 0.9986, 0.7486, 0.1778], ["Ge", 0.2514, 0.5014, 0.1778], ["Si", 0.4986, 0.2486, 0.1778], ["Ge", 0.7514, 0.0014, 0.1778], ["Si", 0.4986, 0.7486, 0.1778], ["Ge", 0.7514, 0.5014, 0.1778], ["Si", 0.1236, 0.1264, 0.1334], ["Si", 0.3764, 0.3736, 0.1334], ["Si", 0.1236, 0.6264, 0.1334], ["Si", 0.3764, 0.8736, 0.1334], ["Si", 0.6236, 0.1264, 0.1334], ["Si", 0.8764, 0.3736, 0.1334], ["Si", 0.6236, 0.6264, 0.1334], ["Si", 0.8764, 0.8736, 0.1334], ["Si", 0.0017, 0.0029, 0.0881], ["Si", 0.2466, 0.2522, 0.0921], ["Si", 0.9907, 0.5072, 0.0886], ["Si", 0.2495, 0.7521, 0.087], ["Si", 0.4993, 0.9994, 0.0902], ["Si", 0.7566, 0.2504, 0.0894], ["Si", 0.4924, 0.5087, 0.0871], ["Si", 0.7494, 0.7499, 0.0912], ["Ge", 0.1226, 0.3782, 0.0475], ["Si", 0.3672, 0.1234, 0.0505], ["Ge", 0.1168, 0.8688, 0.0407], ["Si", 0.3811, 0.6474, 0.0377], ["Ge", 0.6422, 0.3938, 0.0472], ["Si", 0.8888, 0.1384, 0.0423], ["Ge", 0.6285, 0.8777, 0.0458], ["Si", 0.8845, 0.6518, 0.0446], ["Si", 0.028, 0.2526, 0.9958], ["Ge", 0.2273, 0.0281, 0.0003], ["Si", 0.9945, 0.7705, 0.9852], ["Ge", 0.2761, 0.4765, 0.0035], ["Si", 0.4633, 0.2378, 0.0006], ["Ge", 0.7852, 0.9796, 0.0036], ["Si", 0.5168, 0.7768, 0.9914], ["Ge", 0.7295, 0.5538, 0.0009], ["O", 0.4866, 0.3981, 0.9075], ["Sn", 0.6798, 0.3185, 0.5926], ["Sn", 0.9054, 0.3307, 0.5318], ["O", 0.2667, 0.7581, 0.4957], ["Sn", 0.8593, 0.8844, 0.5308], ["Sn", 0.594, 0.5505, 0.9126], ["O", 0.2231, 0.7663, 0.5779], ["O", 0.2213, 0.2398, 0.6911], ["O", 0.7407, 0.1445, 0.7319], ["Al", 0.5435, 0.2507, 0.9145], ["Sn", 0.3297, 0.9157, 0.8149], ["O", 0.7869, 0.94, 0.6763], ["O", 0.488, 0.1412, 0.8797], ["O", 0.6408, 0.1106, 0.4562], ["O", 0.0892, 0.8194, 0.9472], ["O", 0.2772, 0.9974, 0.9437], ["O", 0.4738, 0.7977, 0.7841], ["O", 0.1273, 0.6073, 0.4572], ["O", 0.6041, 0.6615, 0.9728], ["Sn", 0.7955, 0.3551, 0.8604], ["Sn", 0.1178, 0.8968, 0.6974], ["O", 0.4362, 0.9331, 0.8662], ["Sn", 0.0266, 0.2392, 0.6902], ["Sn", 0.8839, 0.4968, 0.6353], ["O", 0.714, 0.0045, 0.8609], ["O", 0.0407, 0.5661, 0.5982], ["O", 0.4777, 0.1982, 0.54], ["O", 0.9168, 0.2138, 0.8667], ["O", 0.0785, 0.9234, 0.4615], ["O", 0.0537, 0.5389, 0.8058], ["Sn", 0.8164, 0.1001, 0.9045], ["O", 0.9573, 0.8327, 0.7261], ["O", 0.4382, 0.6294, 0.8982], ["O", 0.2266, 0.999, 0.5352], ["Sn", 0.1207, 0.9504, 0.9073], ["O", 0.9531, 0.7385, 0.8429], ["Sn", 0.0645, 0.1391, 0.8246], ["O", 0.2667, 0.2715, 0.5052], ["O", 0.9366, 0.0217, 0.7998], ["O", 0.7042, 0.2555, 0.9058], ["Sn", 0.62, 0.2433, 0.6882], ["O", 0.3897, 0.3638, 0.9944], ["O", 0.6699, 0.715, 0.7146], ["O", 0.3527, 0.3325, 0.7663], ["Al", 0.3787, 0.6656, 0.7781], ["O", 0.4699, 0.1371, 0.7057], ["O", 0.7279, 0.0472, 0.9554], ["Sn", 0.0643, 0.7425, 0.6118], ["O", 0.4669, 0.3645, 0.6798], ["O", 0.026, 0.3794, 0.6469], ["O", 0.1131, 0.1374, 0.9802], ["O", 0.9628, 0.462, 0.4909], ["O", 0.1523, 0.7135, 0.6762], ["O", 0.2794, 0.5029, 0.555], ["O", 0.1027, 0.2668, 0.7816], ["Sn", 0.0409, 0.5025, 0.9267], ["Sn", 0.8427, 0.8883, 0.8355], ["O", 0.8156, 0.6091, 0.7847], ["O", 0.0332, 0.065, 0.7186], ["Sn", 0.3178, 0.4973, 0.8879], ["O", 0.1562, 0.6015, 0.887], ["O", 0.7338, 0.4896, 0.948], ["O", 0.8512, 0.3758, 0.7997], ["Al", 0.8319, 0.616, 0.8436], ["O", 0.7818, 0.7716, 0.4917], ["Sn", 0.656, 0.719, 0.7791], ["O", 0.5282, 0.5769, 0.7803], ["O", 0.2838, 0.974, 0.7128], ["O", 0.0189, 0.8178, 0.5477], ["Al", 0.1726, 0.8528, 0.5302], ["O", 0.4622, 0.9692, 0.4843], ["O", 0.4724, 0.1579, 0.9556], ["O", 0.0772, 0.1685, 0.4712], ["O", 0.7851, 0.2888, 0.4864], ["Sn", 0.152, 0.4206, 0.5958], ["O", 0.8164, 0.4434, 0.5749], ["Sn", 0.3996, 0.3627, 0.5447], ["O", 0.9342, 0.9619, 0.8897], ["Sn", 0.9391, 0.493, 0.7545], ["Al", 0.4309, 0.0023, 0.9204], ["O", 0.2518, 0.4801, 0.6524], ["Sn", 0.4777, 0.448, 0.7387], ["Sn", 0.1308, 0.6926, 0.8313], ["O", 0.4537, 0.0396, 0.7818], ["O", 0.8974, 0.0339, 0.4995], ["Sn", 0.86, 0.9998, 0.7357], ["O", 0.2408, 0.7713, 0.7823], ["O", 0.7663, 0.925, 0.5814], ["O", 0.1474, 0.1067, 0.8791], ["O", 0.3054, 0.1475, 0.4422], ["O", 0.6397, 0.156, 0.6316], ["O", 0.0626, 0.3068, 0.5581], ["O", 0.8719, 0.6955, 0.6274], ["Sn", 0.5749, 0.0818, 0.8285], ["O", 0.1886, 0.8553, 0.8569], ["O", 0.9873, 0.6245, 0.9693], ["Sn", 0.479, 0.9436, 0.7096], ["O", 0.9161, 0.1581, 0.6501], ["O", 0.6038, 0.2766, 0.0076], ["O", 0.3498, 0.5873, 0.7271], ["O", 0.7212, 0.7437, 0.8438], ["O", 0.9125, 0.4987, 0.8792], ["O", 0.222, 0.4706, 0.9474], ["Sn", 0.3722, 0.6704, 0.5534], ["Sn", 0.8001, 0.0598, 0.6211], ["O", 0.8934, 0.5737, 0.6971], ["O", 0.2982, 0.2993, 0.6017], ["O", 0.9874, 0.3414, 0.9556], ["O", 0.801, 0.1993, 0.569], ["O", 0.8997, 0.3264, 0.7264], ["O", 0.8731, 0.8578, 0.9797], ["O", 0.6822, 0.2263, 0.8149], ["O", 0.4851, 0.879, 0.9559], ["O", 0.2346, 0.3647, 0.8567], ["O", 0.5386, 0.4173, 0.5808], ["O", 0.7463, 0.8945, 0.7768], ["O", 0.3005, 0.5709, 0.8176], ["Al", 0.2107, 0.5726, 0.6964], ["O", 0.4555, 0.4569, 0.4906], ["Sn", 0.3582, 0.0931, 0.5132], ["Sn", 0.1995, 0.4182, 0.7953], ["Sn", 0.3066, 0.1523, 0.7433], ["O", 0.6273, 0.611, 0.4615], ["O", 0.694, 0.5129, 0.8588], ["O", 0.0481, 0.9064, 0.638], ["Sn", 0.826, 0.7528, 0.6867], ["Al", 0.763, 0.278, 0.7661], ["O", 0.125, 0.4801, 0.7329], ["Al", 0.3215, 0.3345, 0.6569], ["O", 0.2213, 0.059, 0.7937], ["O", 0.7297, 0.3793, 0.652], ["O", 0.6378, 0.3573, 0.7397]]}, "definitions": "The barrier for holes is the channel's valence edge less the insulator's, and that for electrons is the insulator's conduction edge less the channel's. By our own rule, the glass's valence edge passes over one filled level for every 20 anions, which in oxides usually puts it 0.2 to 0.7 eV under the highest, and with nitrogen can put it further. Its conduction edge passes over up to as many empty levels that are spread over fewer than ten atoms.", "notes_on_the_results": {"why_null": "Most of this design's stacks have no gap, so charge can cross their interfaces and pin the line-up. The mean barriers are left null, as are those of each stack with no gap."}, "run_times": ["r²SCAN and HSE06 on the channel's crystal in our DFT code (8 atoms): 120 s on 16 vCPUs (Intel Xeon).", "melt, quench and vibrations of the glass with PET-MAD, 6 runs (116 atoms): 1,803 to 2,078 s each on 4 vCPUs (AMD EPYC).", "r²SCAN relaxation of the glass in our DFT code, 6 runs (116 atoms): 131 to 1,586 s each on 16 vCPUs (AMD EPYC, Intel Xeon).", "levels of the glass in our DFT code, once with HSE06 and twice with dielectric-dependent PBE0, 6 runs (116 atoms): 427 to 1,094 s each on 16 vCPUs (AMD EPYC, Intel Xeon).", "melt and quench of the insulator on the channel with PET-MAD, 10 runs (220 atoms): 966 to 1,546 s each on 16 vCPUs (AMD EPYC).", "r²SCAN relaxation of the stack in our DFT code, 10 runs (220 atoms): 226 to 563 s each on 16 vCPUs (AMD EPYC, Intel Xeon)."]}